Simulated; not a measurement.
{"formula": "NiPd3", "space_group": "Pm-3m", "property": "electric field gradients and quadrupole couplings", "method": {"name": "r²SCAN", "program": "our DFT code", "known_error": "In our tests on 74 crystals, none a known magnet or with a U, 83 quadrupole couplings lay typically 10% from the measured ones, but small ones can be far off, and in four salts with nearly degenerate d orbitals Fe's Mössbauer splittings were mostly 1.6 to 3 times too large."}, "notes": ["The gradients are for atoms at rest. Vzz is the tensor's principal value of largest size. A coupling is the size of eQVzz/h, for the isotope's tabulated quadrupole moment Q (Stone, IAEA, INDC(NDS)-0833, 2021).", "The gradient at Pd is what is left of large parts that cancel. In our repeats of gradients over 0.3 × 10²¹ V/m² that passed our other checks, our DFT code's and VASP's sizes differed by over a quarter at 3 of 36 sites of Pd and 12 of 55 of Pt.", "The gradients are those of the magnetic state, whose order, uneven filling of the orbitals or slight distortion can give a site a gradient or an asymmetry that the structure's symmetry forbids. Where it makes a site's atoms differ, the largest is given. An NQR line leaves out the hyperfine field of that order, which would split it.", "The remaining notes are on the crystal's structure and ground state.", "r²SCAN can give a metal moments that are too large, or that the real one lacks, and can choose the wrong order."], "values": {"sites": {"Ni": {"Vzz_1e21_V_per_m2": 0.0}, "Pd": {"Vzz_1e21_V_per_m2": -0.96, "asymmetry": 0.0, "Vzz_axis": "along ⟨100⟩", "isotope": "105Pd", "quadrupole_coupling_size_MHz": 15.3, "highest_NQR_line_MHz": 4.6}}}, "structure": {"cell": {"a": 3.826}, "sites": [["Ni", "1a", 0, 0, 0], ["Pd", "3c", 0, 0.5, 0.5]], "relaxed_in": "r²SCAN", "starting_structure": "a calculated one from the Alexandria database"}, "ground_state": {"method": "r²SCAN", "program": "our DFT code", "energy_above_hull_meV_per_atom": 51, "magnetic_order": "ferromagnetic"}, "notes_on_the_results": {"notes": ["Among the atoms of Pd, Vzz lies along 3 different directions.", "By Löwdin's projections, Pd's d orbitals hold 9.31 electrons, and dxy + dx²−y² − (dxz + dyz)/2 − dz² is +0.03, with z along the axis of Vzz. These counts move charge from anions to cations, so they compare only between sites with like neighbours, and to about 0.03 electron. A positive imbalance makes Vzz more positive, but uneven p orbitals, which aren't counted, often outweigh it.", "The remaining notes are on the crystal's structure and ground state.", "The crystal lies 51 meV per atom above another structure of this formula, one built by analogy with a form of NiPdPt₂, in space group P4/mmm."]}, "run_times": {"this_property": ["Our DFT code, r²SCAN single point with electric field gradients (4 atoms, 19,652 k-points, spin-polarised): 50 s on 16 vCPUs (AMD EPYC).", "Our DFT code, r²SCAN single point with electric field gradients (4 atoms, 6,750 k-points, spin-polarised): 66 s on 4 vCPUs (AMD EPYC).", "Our DFT code, r²SCAN single point (4 atoms, 3,456 k-points, spin-polarised): 38 s on 4 vCPUs (AMD EPYC).", "Together these used 20 vCPU-minutes."]}}